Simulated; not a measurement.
{"title": "A matched pair for the selective deposition of Mo: MoCl₅, with SiMe₃(NMe₂) as the inhibitor, on Mo(110) and on H-terminated cristobalite", "precursor": "MoCl₅ [molybdenum pentachloride]", "inhibitor": "SiMe₃(NMe₂) [(dimethylamino)trimethylsilane]", "co-reactant": "H₂ [hydrogen]", "series": ["Selective deposition: MoCl₅ [molybdenum pentachloride], after SiMe₃(NMe₂) [(dimethylamino)trimethylsilane], on two surfaces. The first is bare Mo(110), and the second is each member in turn"], "method": "Plane-wave PAW DFT, on periodic slabs. Learned potentials quenched any glass and proposed the poses and paths, and r²SCAN+rVV10 refined the lowest, so it gives the structures, bond lengths and charges. The other functionals' energies are single points on those structures, with hybrids only where the slab has a gap. A lower pose or path may exist, and only a few sorts of first reaction were searched. On a layer those were up to three sorts at what is left of the surface, and one attack on the inhibitor.", "known_errors": "Such calculations failed our test of whether they predict a measured selectivity. A kinetic rule, which we fixed beforehand, turned their energies into a call of growth on one surface, on the other, or with no selectivity. It was right for 22 of 50 published cases (44%), where always saying “no selectivity” is right for 25. Of the 25 selective cases it got 6 and had 3 backwards, and it called 9 of the other 25 selective. Where all the functionals agreed it was right for 19 of 38. On 24 further cases it got 11, as does that same guess. This tests the slabs, the energies and that rule together, and says nothing of any one energy's accuracy. The simpler comparisons of rates that are given here weren't tested themselves, and neither they nor the methods' agreement should be read as a forecast of whether or where a film grows. Each surface is one small, ideal patch, which is taken to stay as it is. A rate is that of the most reactive site that was found, however scarce, so a face with few such sites can seem as reactive as one with many. Steps, grain boundaries, dirt, later reactions, the precursor's decomposition in the gas and the growth of nuclei are left out, so a ratio of first steps' rates isn't a film's selectivity. This method's transition states missed our check against measurements: r²SCAN+rVV10 put 18 of 19, mostly of small molecules on silicon and metals, lower against the gas than experiments do, and was off by 0.38 eV on average (76% of their mean size, or 3.7 decades in a rate at 250 °C), and rev-vdW-DF2 by 0.30 eV (59%). A second check judged r²SCAN+rVV10's mean errors by pass marks that we fixed beforehand. Its measurements are mostly of small molecules, and its desorptions mostly of weakly bound ones, near 200 K. The 55 free-energy barriers to desorption from metals were 22% off, mostly too high, which passes, but is no better than guessing one value for all (rev-vdW-DF2 was 30% off, mostly too low, and misses). Without Au and Ag r²SCAN+rVV10's error is 32%, which would miss. The 31 on bare oxides and graphite were 18% off, which passes (rev-vdW-DF2 was 29% off, and misses). The 20 prefactors of desorption were 1.5 decades off, mostly too high, which only just passes, but is no better than guessing one value for all. The 16 free-energy barriers to a first reaction on metals were 26% off, mostly too low, which misses (rev-vdW-DF2 was 26% off, mostly too low, and misses). The 14 free-energy barriers to a layer's decomposition on metals were 51% off, mostly too high, which misses, and is no better than guessing one value for all (rev-vdW-DF2 was 50% off, and misses). The worst was four times too high, in a perfect layer that left its fragments no free site, and 3 more layers gave no value. The 10 chances that a precursor reacts at a collision were 4.2 decades off, too high in 8, which misses, and is no better than guessing one value for all (rev-vdW-DF2 was 4.0 decades off, too high in 8, and misses). About half of those references are our estimates from the dose that saturates a face, whereas the calculation is for its best site. The 12 chances that H₂ or CH₄ reacts at a collision with a metal were 1.6 decades off, too high in 12, which passes (rev-vdW-DF2 was 1.0 decades off, too high in 10, and passes). The 43 full layers' densities were 27% off, which misses. On metals the outcome was right for 42 of 43 molecules that react on heating, and 18 of 27 that leave whole, which misses. Another 5 of its slowest cases hadn't ended. No rate was checked for a precursor of Mo, Ru or Hf, on a native oxide, or for any precursor on a layer.", "definitions": "Energies are electronic ones, in eV, with no zero-point term. A binding energy, a top and a reaction energy count from the surface and the molecule apart, and are negative where they lie lower. A reaction's top is its highest saddle, or what stands in for one, and its products may lie higher still. Its barrier is that top above the whole molecule's bound state, as it's given. No barrier was searched between that state and the gas or a path's start, so the desorption barrier is taken as the binding's size. A reaction's values are those of the site where its path was followed, and its product may lie lower at another. A table of the fastest reaction's rates takes each method's own fastest at each temperature. But on a layer each reaction's way in from the gas was followed too, and gives the top where it's the harder step. A layer's loss counts from the intact layer, with any co-reactant apart. It's that of one of the better-held molecules, so a weaker one may go sooner, and the last ones later. A method that has no value for it is given r²SCAN+rVV10's in the fates. Those and the uptakes are a freshly dosed layer's, before any co-reactant. A star marks what is bound to the surface, and ·H a molecule or ligand that has taken up a hydrogen.", "rates": {"about": "Rates are by transition-state theory, from each named method's energies on r²SCAN+rVV10's structures, with a value for each temperature. The spread is the range of the methods' logarithms. rev-vdW-DF2 and optB88-vdW are close kin, so their agreement shows little. Gases are ideal, with their translation, rigid rotation, symmetry number and spin. Calculated vibrations are r²SCAN+rVV10's harmonic ones, of the whole molecule and of the surface's light atoms that it engages. A small imaginary one counts as real, and any under 50 cm⁻¹ is raised to that. Vibrations from the clean face are r²SCAN+rVV10's harmonic ones for the same sort of state without the inhibitor, so they leave out any entropy that crowding takes. Estimated vibrations come from a rule of ours, which turns a gas's rigid motions into soft vibrations and is fitted to calculated ones, so their prefactors are only typical ones. On 919 calculated states, most of them outside that fit, it misses the free energy's thermal part by 12% on average (about 13-fold in a rate at 280 °C), and by far more with bulky ligands, so it's shifted to match a like calculated state where there is one. Every site is taken to cover 0.2 nm², to match the calculated one, to ignore its neighbours and to trap each molecule that strikes it while it's empty. Desorption follows from that by detailed balance. “At once” marks a constant over kT/h, about 10¹³ s⁻¹, where this theory fails and no spread is given. A reaction's rate is how fast an unreacted site is converted for good, if that were its only reaction. A product can fall back until its by-product leaves, or until a further step uses it up, which is assumed to take a second. Only the time that a site spends unreacted is counted, so a rate can exceed that step's. A reaction with no barrier, whose product lies below the bound molecule, is taken straight from the gas, with no wait as that molecule, so its rate is an upper limit. A layer's group that leaves as a molecule counts as lost only once it's in the gas. An H atom that splits off an arriving molecule on a metal is assumed not to return. The rate includes the wait for a molecule, so it can't exceed the collisions, and methods that all reach that limit may still differ on the barrier. Tunnelling, other conformers and a weakly bound molecule's free gliding are left out, so the spread isn't the whole error. These are single steps on an ideal face, and not rates of growth.", "celsius": [250, 400, 550], "pressures_Pa": {"precursor": 10, "inhibitor": 100, "co-reactant": 100}}, "surfaces": {"Mo(110)": {"is": "bare Mo(110)", "work_function_eV": {"r²SCAN+rVV10": 4.74}}, "H-terminated cristobalite": {"is": "α-cristobalite SiO₂(101) with 4.9 Si–H per nm²", "slab's_band_edges_from_the_vacuum_eV": {"r²SCAN+rVV10": {"highest_filled": -8.14, "lowest_empty": -0.74}, "HSE06-D3(BJ)": {"highest_filled": -8.93, "lowest_empty": -0.38}}}}, "precursor_on_the_clean_surfaces": {"Mo(110)": {"cell": "1.12 nm², 64 atoms before the gas, 3×3 k-points and 510 eV", "doubts": ["Some of these results are doubtful; see the notes after them."], "whole_molecule": {"held_by": "4 bonds between its Mo and the face's Mo and 8 bonds between its Cl and the face's Mo", "shortest_distances_Å": {"its Mo to the face's Mo": 2.58, "its Cl to the face's Mo": 2.41}, "its_most_stretched_bond": "Mo–Cl, by 16%", "bader_charge_of_the_bound_molecule_e": -1.8, "binding_energy_eV": {"r²SCAN+rVV10": -6.78, "rev-vdW-DF2": -6.31, "optB88-vdW": -6.23, "spread": "0.55 eV (8%)"}, "vibrations": "calculated", "desorption": {"log10_prefactor_per_second_at_400_C": 17.4, "log10_rate_constant_per_second": {"r²SCAN+rVV10": [-46.6, -32.3, -23.3], "rev-vdW-DF2": [-42.0, -28.8, -20.4], "optB88-vdW": [-41.3, -28.2, -19.9], "spread": [5.3, 4.1, 3.4]}}}, "fastest_reaction_by_r²SCAN+rVV10_at_400_C": {"equation": "MoCl₅ → MoCl₄* + Cl*", "doubts": ["Some of these results are doubtful; see the notes after them."], "sort": "scission of its Mo–Cl bond", "bader_charge_of_the_gas's_atoms_at_its_end_e": -2.19, "reaction_energy_eV": {"r²SCAN+rVV10": -7.56, "rev-vdW-DF2": -6.98, "optB88-vdW": -6.85, "spread": "0.71 eV (9%)"}, "vibrations": "calculated", "notes_on_the_results": {"doubts": ["No barrier was found on the path to its product, so its rate is an upper limit."]}}, "notes_on_the_results": {"doubts": ["The search for poses also met a reacted state (MoCl₅ → MoCl₃* + Cl* + Cl*) at about -7.7 eV in r²SCAN+rVV10, below the bound molecule and every product on the surface that is given. No path to it is given, so the molecule may be held more firmly than these values and rates suggest."]}}, "H-terminated cristobalite": {"cell": "1.63 nm², 104 atoms before the gas, 1×1 k-points and 540 eV", "whole_molecule": {"held_by": "no bond or hydrogen bond, going by distances", "shortest_distances_Å": {"its Mo to the face's O": 3.57}, "its_most_stretched_bond": "Mo–Cl, by 4%", "bader_charge_of_the_bound_molecule_e": -0.01, "binding_energy_eV": {"r²SCAN+rVV10": -0.46, "rev-vdW-DF2": -0.4, "optB88-vdW": -0.6, "HSE06-D3(BJ)": -0.64, "spread": "0.24 eV (52%)"}, "vibrations": "calculated", "desorption": {"log10_rate_constant_per_second": {"r²SCAN+rVV10": ["at once", "at once", "at once"], "rev-vdW-DF2": ["at once", "at once", "at once"], "optB88-vdW": [12.1, 13.1, "at once"], "HSE06-D3(BJ)": [11.7, 12.8, "at once"]}}}, "fastest_reaction_by_r²SCAN+rVV10_at_400_C": {"equation": "Si–H* + MoCl₅ → Si–Cl* + MoHCl₄", "sort": "a swap of its Cl for the hydrogen of the face's Si–H", "lengths_at_its_top_Å": {"Si–H, parting": 1.61, "Si–Cl, forming": 2.49, "Mo–H, forming": 1.82}, "reaction_energy_with_the_by_product_in_the_gas_eV": {"r²SCAN+rVV10": -0.3, "rev-vdW-DF2": -0.18, "optB88-vdW": -0.17, "HSE06-D3(BJ)": -0.46, "spread": "0.29 eV (97%)"}, "desorption_barrier_of_the_by_product_eV": {"r²SCAN+rVV10": 0.39, "rev-vdW-DF2": 0.31, "optB88-vdW": 0.47, "HSE06-D3(BJ)": 0.53, "spread": "0.22 eV (56%)"}, "vibrations": "calculated", "log10_prefactor_per_second_at_400_C": 11.9}, "other_reactions": [{"equation": "Si–H* + MoCl₅ → Si–MoCl₄* + HCl", "r²SCAN+rVV10": {"reaction_energy_with_the_by_product_in_the_gas_eV": 0.57}}]}}, "inhibitor_on_the_clean_surfaces": {"Mo(110)": {"cell": "1.12 nm², 64 atoms before the gas, 3×3 k-points and 510 eV", "whole_molecule": {"held_by": "1 bond between its N and the face's Mo", "shortest_distances_Å": {"its N to the face's Mo": 2.45}, "its_most_stretched_bond": "Si–N, by 5%", "bader_charge_of_the_bound_molecule_e": -0.12, "binding_energy_eV": {"r²SCAN+rVV10": -1.33, "rev-vdW-DF2": -1.1, "optB88-vdW": -1.15, "spread": "0.23 eV (17%)"}, "vibrations": "calculated", "desorption": {"log10_prefactor_per_second_at_400_C": 18.3, "log10_rate_constant_per_second": {"r²SCAN+rVV10": [6.1, 8.9, 10.6], "rev-vdW-DF2": [8.4, 10.6, 12.0], "optB88-vdW": [7.9, 10.3, 11.7], "spread": [2.3, 1.7, 1.4]}}}, "fastest_reaction_by_r²SCAN+rVV10_at_400_C": {"equation": "SiMe₃(NMe₂) → C₅H₁₄NSi* + H*, by C–H scission", "doubts": ["Some of these results are doubtful; see the notes after them."], "sort": "scission of one of its C–H bonds", "lengths_at_its_top_Å": {"C–H, parting": 1.43}, "bader_charge_of_the_gas's_atoms_at_its_end_e": -1.11, "reaction_energy_eV": {"r²SCAN+rVV10": -2.35, "rev-vdW-DF2": -2.03, "optB88-vdW": -1.97, "spread": "0.38 eV (16%)"}, "vibrations": "calculated", "log10_prefactor_per_second_at_400_C": 12.0, "notes_on_the_results": {"doubts": ["By r²SCAN+rVV10 at 400 °C its H could return within a second, so its rate holds only if that H is carried off.", "Its reaction energy is that of a lower form of the product, to which no way was calculated."]}}, "other_reactions": [{"equation": "SiMe₃(NMe₂) → SiC₄H₁₂N* + CH₃*", "doubts": ["Some of these results are doubtful; see the notes after them."], "r²SCAN+rVV10": {"reaction_energy_eV": -2.36}, "notes_on_the_results": {"doubts": ["At 400 °C its product mostly falls back.", "Its reaction energy is that of a lower form of the product, to which no way was calculated."]}}, {"equation": "SiMe₃(NMe₂) → SiMe₃* + NMe₂*", "doubts": ["Some of these results are doubtful; see the notes after them."], "r²SCAN+rVV10": {"reaction_energy_eV": -2.42}, "notes_on_the_results": {"doubts": ["No path was found.", "On its path the molecule comes near its periodic image, so the values include that contact."]}}]}, "H-terminated cristobalite": {"cell": "1.63 nm², 104 atoms before the gas, 1×1 k-points and 540 eV", "whole_molecule": {"held_by": "no bond or hydrogen bond, going by distances", "shortest_distances_Å": {"its H to the face's Si": 3.12}, "bader_charge_of_the_bound_molecule_e": 0.0, "binding_energy_eV": {"r²SCAN+rVV10": -0.43, "rev-vdW-DF2": -0.38, "optB88-vdW": -0.58, "HSE06-D3(BJ)": -0.52, "ωB97M-V": -0.49, "spread": "0.20 eV (47%)"}, "vibrations": "calculated", "desorption": {"log10_rate_constant_per_second": {"r²SCAN+rVV10": ["at once", "at once", "at once"], "rev-vdW-DF2": ["at once", "at once", "at once"], "optB88-vdW": [12.4, "at once", "at once"], "HSE06-D3(BJ)": [13.0, "at once", "at once"], "ωB97M-V": ["at once", "at once", "at once"]}}}, "fastest_reaction_by_r²SCAN+rVV10_at_400_C": {"equation": "Si–H* + SiMe₃(NMe₂) → Si–NMe₂* + SiHMe₃", "sort": "a swap of its NMe₂ for the hydrogen of the face's Si–H", "lengths_at_its_top_Å": {"Si–H, parting": 1.79, "Si–N, forming": 1.82, "Si–H, forming": 1.63}, "reaction_energy_with_the_by_product_in_the_gas_eV": {"r²SCAN+rVV10": -0.3, "rev-vdW-DF2": -0.26, "optB88-vdW": -0.31, "HSE06-D3(BJ)": -0.35, "ωB97M-V": -0.32, "spread": "0.09 eV (30%)"}, "desorption_barrier_of_the_by_product_eV": {"r²SCAN+rVV10": 0.32, "rev-vdW-DF2": 0.3, "optB88-vdW": 0.45, "HSE06-D3(BJ)": 0.42, "ωB97M-V": 0.37, "spread": "0.15 eV (47%)"}, "vibrations": "calculated", "log10_prefactor_per_second_at_400_C": 10.0}, "other_reactions": [{"equation": "SiMe₃(NMe₂) → SiMe₃* + NMe₂*, opening one of the face's Si–O bonds", "r²SCAN+rVV10": {"reaction_energy_eV": 0.8}, "notes_on_the_results": {"doubts": ["At 400 °C its product mostly falls back."]}}, {"equation": "Si–H* + SiMe₃(NMe₂) → Si–SiMe₃* + HNMe₂", "r²SCAN+rVV10": {"reaction_energy_with_the_by_product_in_the_gas_eV": 0.52}}]}}, "inhibitor_layers": {"Mo(110)": {"form": "a layer of SiC₅H₁₄N from SiMe₃(NMe₂), held by C–Mo and N–Mo bonds (SiMe₃(NMe₂) → SiC₅H₁₄N* + ½ H₂)", "molecules_in_the_cell": 3, "molecules_per_nm2": 2.0, "height_Å": 5.5, "bonds_to_the_face": {"C–Mo": {"for_each_molecule": 2.3, "mean_Å": 2.36}, "N–Mo": {"for_each_molecule": 1.0, "mean_Å": 2.44}}, "share_of_the_face_hidden_from_above": 0.82, "widest_opening_from_above_Å": 1.9, "widest_opening_with_one_missing_Å": 7.2, "energy_of_adding_the_first_eV": {"r²SCAN+rVV10": -1.64, "rev-vdW-DF2": -1.46, "optB88-vdW": -1.42, "spread": "0.22 eV (13%)"}, "loss_by_heat": {"equation": "C₅H₁₄NSi* → CH₂* + C₄H₁₂NSi*", "doubts": ["Only the scission of one of each molecule's Si–C bonds was searched. Its other bonds may part far sooner.", "Some of these results are doubtful; see the notes after them."], "reaction_energy_eV": {"r²SCAN+rVV10": -0.34, "rev-vdW-DF2": -0.27, "optB88-vdW": -0.13, "spread": "0.21 eV (62%)"}, "vibrations": "calculated and estimated", "log10_rate_of_crossing_its_top_per_molecule_per_second": {"r²SCAN+rVV10": [10.1, 10.6, 11.0], "rev-vdW-DF2": [10.3, 10.8, 11.1], "optB88-vdW": [9.4, 10.1, 10.5], "spread": [0.9, 0.7, 0.6]}, "notes_on_the_results": {"doubts": ["By r²SCAN+rVV10 at 400 °C its product mostly falls back, so its rate of crossing is an upper limit on its decomposing by this path.", "In C₅H₁₄NSi* → CH₂* + C₄H₁₂NSi* nothing was followed to the gas. Its products lie where the path ended, which may be far above their lowest places. So the molecule may decompose nearly as fast as it crosses that top."]}}, "loss_by_H₂": {"equation": "C₅H₁₄NSi* + H₂ → SiMe₃(NMe₂) + H*", "doubts": ["Some of these results are doubtful; see the notes after them."], "reaction_energy_with_the_by_product_in_the_gas_eV": {"r²SCAN+rVV10": 0.46, "rev-vdW-DF2": 0.46, "optB88-vdW": 0.58, "spread": "0.12 eV (26%)"}, "vibrations": "calculated", "notes_on_the_results": {"doubts": ["Its path passes through a minimum at -1.47 eV in r²SCAN+rVV10, and its rate includes the wait there, with another state's vibrations standing in for that minimum's.", "This is of H₂'s binding. The bound molecule has a bond far longer than in the gas (H–H, by 25%), so it's only loosely called whole.", "The layer is crowded, in that its weakest molecule gains 0.4 eV less than a lone one in r²SCAN+rVV10. Any one molecule's loss can relieve that, so a fast loss may only thin the layer."]}}}, "H-terminated cristobalite": {"no_layer": "No layer was built, since by r²SCAN+rVV10 the whole molecule leaves within a second even at 100 °C, and no reaction that was found would leave a lasting product within an hour at 1 kPa and up to 400 °C."}}, "precursor_on_a_layer_with_one_molecule_missing": {"Mo(110)": {"note": "These take the layer as given, though r²SCAN+rVV10 doesn't show it to stay at 250 or 400 or 550 °C.", "cell": "1.54 nm², with 130 atoms in the slab and its layer, 2×2 k-points and a cutoff of 510 eV", "not_searched": ["No further reaction was searched, since in the learned potential the precursor reacts freely with the face itself."], "whole_molecule": {"held_by": "bonding of its Mo to the face's Mo and bonding of its Cl to the face's Mo", "shortest_distances_Å": {"its Cl to the face's Mo": 2.45, "its Mo to the face's Mo": 2.63}, "height_of_its_Mo_above_the_undisturbed_layer's_highest_heavy_atom_Å": -2.5, "bader_charge_of_the_bound_molecule_e": -1.97, "binding_energy_eV": {"r²SCAN+rVV10": -7.35, "rev-vdW-DF2": -6.75, "optB88-vdW": -6.74, "spread": "0.61 eV (8%)"}, "vibrations": "estimated", "desorption": {"log10_prefactor_per_second_at_400_C": 18.1, "log10_rate_constant_per_second": {"r²SCAN+rVV10": [-51.4, -35.9, -26.1], "rev-vdW-DF2": [-45.7, -31.4, -22.4], "optB88-vdW": [-45.6, -31.4, -22.4], "spread": [5.8, 4.5, 3.7]}}}, "fastest_reaction_by_r²SCAN+rVV10_at_400_C": {"equation": "MoCl₅ → MoCl₄* + Cl*", "doubts": ["Some of these results are doubtful; see the notes after them."], "sort": "scission of its Mo–Cl bond", "reaction_energy_eV": {"r²SCAN+rVV10": -7.4, "rev-vdW-DF2": -6.86, "optB88-vdW": -6.82, "spread": "0.58 eV (8%)"}, "vibrations": "from the clean face and estimated", "notes_on_the_results": {"doubts": ["No barrier was found on the path to its product, so its rate is an upper limit.", "That nothing hinders its way from the gas is the learned potential's finding alone."]}}, "other_reactions": [{"equation": "MoCl₅ → its products* (Mo–Cl parted)", "doubts": ["Some of these results are doubtful; see the notes after them."], "r²SCAN+rVV10": {"reaction_energy_eV": -7.59}, "notes_on_the_results": {"doubts": ["No barrier was found.", "That nothing hinders its way from the gas is the learned potential's finding alone."]}}]}}, "comparison": {"about": "These are calculated steps on ideal slabs, and no forecast of whether or where a film grows, even where the methods agree. A rule that we built on such steps called 22 of 50 published cases of selective deposition rightly (44%), where always saying “no selectivity” gets 25. What follows comes from the same states as the rates above. The precursor's uptake is how often an empty site gains it for at least a second. Where the bound molecule stays that long, every collision is assumed to count, less any that a calculated saddle before that state turns back. Otherwise it's the collisions times the chance of its likeliest reaction that leaves its central atom there. It has a range where a product can fall back or carry that atom off, or where the whole molecule, if it ignored its neighbours, would fill most sites but leaves within a second, as the further step that uses that state up takes a second or no time. Where r²SCAN+rVV10 has a by-product leave within that second, its calculated exit is the further step, and gives no range. By our own criterion the inhibitor stays where a lone molecule takes the layer's form within 100 s at 100 Pa, and then can't return to the gas within a second. A form that loses an H to a metal, or an acidic one to a bare metallic nitride's N or a metal's adsorbed O (whose hop to the metal is assumed), stays instead unless it's over 0.2 eV uphill in free energy, with that H adsorbed or gone as H₂ at 0.1 Pa, and always where we lack the H's energy. The layer is then taken to be complete, unless heat removes one of its molecules, or takes one over the top of a scission on a metal (other than a β hydrogen's), within a second, which may only thin it, and the precursor then has no rate. Nor has it where a form that wouldn't last crosses such a top, or loses one of two fragments other than H, sooner than it returns to the gas. Otherwise, where no form stays the surface is taken to be clean, though a few molecules may still break there, and where only another form does, whose layer wasn't calculated, the precursor has no rate. A layer is full by our own cut-off on what a further molecule gains, and a missing molecule's site is as it was before the inhibitor came. Further bonds, cross-links and reactions of a molecule's leftover ligands are left out, and only a few sorts of loss were searched. A form that has given off a by-product is assumed not to return, though on a hydroxylated oxide it might, by taking a neighbouring OH's proton.", "the_inhibitor's_fate": {"Mo(110)": {"note": "These leave out a possible way of decomposing, which wasn't searched.", "r²SCAN+rVV10": ["thins or decomposes", "thins or decomposes", "thins or decomposes"], "rev-vdW-DF2": ["thins or decomposes", "thins or decomposes", "thins or decomposes"], "optB88-vdW": ["thins or decomposes", "thins or decomposes", "thins or decomposes"]}, "H-terminated cristobalite": {"r²SCAN+rVV10": ["reacts too slowly to stay", "reacts too slowly to stay", "reacts too slowly to stay"], "rev-vdW-DF2": ["reacts too slowly to stay", "reacts too slowly to stay", "reacts too slowly to stay"], "optB88-vdW": ["reacts too slowly to stay", "reacts too slowly to stay", "reacts too slowly to stay"], "HSE06-D3(BJ)": ["reacts too slowly to stay", "reacts too slowly to stay", "reacts too slowly to stay"], "ωB97M-V": ["reacts too slowly to stay", "reacts too slowly to stay", "reacts too slowly to stay"]}}, "log10_of_the_precursor's_uptake_on_Mo(110)_over_that_on_H-terminated cristobalite": {"without the inhibitor": {"r²SCAN+rVV10": ["9.0 to 13.2", "8.0 to 11.3", "7.4 to 10.1"], "rev-vdW-DF2": ["10.0 to 14.5", "8.8 to 12.3", "8.0 to 10.9"], "optB88-vdW": ["8.5 to 13.1", "7.6 to 11.3", "7.0 to 10.0"], "spread": [1.5, 1.2, 1.0]}}, "at_400_C": {"without the inhibitor": "By r²SCAN+rVV10, on Mo(110) the precursor binds by 6.8 eV and stays, and is assumed to be taken up at every collision, which is an upper limit, as any barrier on its way in is left out. On H-terminated cristobalite the precursor is taken up by reacting (Si–H* + MoCl₅ → Si–MoCl₄* + HCl), at about 10^-7 s⁻¹, or at about 10^-4 s⁻¹ if the product of another path (Si–H* + MoCl₅ → Si–Cl* + MoHCl₄), which can fall back or desorb, is used up at once. On H-terminated cristobalite the precursor also reacts and leaves again (Si–H* + MoCl₅ → Si–Cl* + MoHCl₄), at about 10^-4 s⁻¹, which doesn't deposit its central atom but changes the face. Its calculated uptake is at least tenfold faster on Mo(110) by all 3 methods."}}, "run_times": {"about": "Measured hours of all the calculations that this pair draws on, most of which other records share. A card is a GPU.", "programs": ["dft", "dft", "PET-MAD-S 1.6.0", "simple-dftd3 1.7"], "r²SCAN+rVV10": {"core_hours": 1608.23}, "rev-vdW-DF2": {"core_hours": 124.93}, "optB88-vdW": {"core_hours": 110.35}, "HSE06-D3(BJ)": {"core_hours": 50.74, "card_hours": 0.01}, "ωB97M-V": {"core_hours": 44.0, "card_hours": 0.01}, "searches, and other runs": {"core_hours": 422.28, "card_hours": 0.2}}}